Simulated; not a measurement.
{"formula": "CuGaTeS", "space_group": "Cc", "property": "point defect", "of": {"defect": "N on S's site"}, "method": {"name": "DD-RSH-CAM supercell at one k-point, with the atoms held where r²SCAN left them after a search in PBEsol, and corrected for its size", "program": "VASP 6.6.1, with our DFT code for the band gap and the permittivities, and pydefect 0.10.1 for the correction", "known_error": "Four deep acceptors' levels were 0.4 to 1.2 eV deeper than measured."}, "notes": ["Charges from +1 to −1 were calculated, in a supercell of 48 atoms whose images lie 10.6 Å apart. There, at one mean-value k-point, away from Γ, VASP relaxed ten defect structures with PBEsol, and then, with r²SCAN, the best at each charge that the defect held. A relaxation stops, often at its first step in the second functional, once it is predicted to gain under 4 meV more in the first or 8 meV in the second, and that gain is counted. One that runs out of steps may have up to 50 meV left. The size correction (after Kumagai and Oba) uses a static permittivity of 11.8 to 12.9 by axis.", "Only the nearest neighbours are listed, so longer bonds may be left out.", "The remaining notes are on the crystal's structure and ground state.", "r²SCAN puts Cu's and Ag's filled d levels too high, so such a compound's gap is typically 0.6 to 1.1 eV too narrow, and can close."], "caution": "Some of these results are doubtful; see the notes after them.", "structure": {"cell": {"a": 8.021, "b": 8.025, "c": 6.854, "beta": 124.91}, "sites": [["Cu", "4a", 0, 0.1517, 0], ["Ga", "4a", 0.0433, 0.3916, 0.4996], ["Te", "4a", 0.1456, 0.1189, 0.7502], ["S", "4a", 0.1524, 0.3752, 0.2495]], "relaxed_in": "r²SCAN", "starting_structure": "a calculated one from the Open Quantum Materials Database"}, "values": {"host_band_gap_eV": 1.99, "stable_charges": [0, -1], "transition_levels": [{"charges": "0/-1", "above_valence_band_eV": 0.59, "below_conduction_band_eV": 1.41}]}, "ground_state": {"method": "r²SCAN", "program": "our DFT code", "energy_above_hull_meV_per_atom": 40, "magnetic_order": "none"}, "notes_on_the_results": {"notes": ["VASP then ran DD-RSH-CAM on two of the defect's structures and on the perfect cell, with the atoms held. Those are the states that were stable in r²SCAN or might become so, and the hybrid hasn't tested any other charge. The valence-band top is the perfect cell's highest level, moved by r²SCAN's step from its k-point to the true top, and the gap of 2.0 eV is DD-RSH-CAM's by our DFT code. These values leave out spin–orbit coupling, which narrows the ground state's gap by 0.03 eV. DD-RSH-CAM's share of exact exchange falls from 100% at short range to 10% at long range, which is the inverse of the crystal's electronic permittivity, and is half way between at 0.4 Å. In our tests DD-RSH-CAM gives Cu₂O its measured gap, but makes those of CuCl, CuBr and CuI 0.5 to 0.8 eV too wide.", "As the Fermi level rises through the gap, the defect's charge goes from 0 to −1. (0/−1) lies 0.59 eV above the valence-band top and 1.41 eV below the conduction-band bottom. No positive state was found to be stable in the gap.", "Counting from the valence-band top, the study from r²SCAN's energies, in HSE06's gap of 1.6 eV, has (0/−1) shallow, about 0.038 eV from the valence-band top by a hydrogen-like model.", "At a charge of −1, it has 2 Ga at 1.91 Å and 2 Cu at 1.99 Å, where S had 2 Cu at 2.29 Å and 2 Ga at 2.34 Å. At a charge of 0, with one unpaired electron and 86% of the atoms' spin on one Cu, it has 2 Ga at 1.93 Å and 2 Cu at 1.98 Å, where S had 2 Cu at 2.29 Å and 2 Ga at 2.34 Å.", "At a charge of 0, DD-RSH-CAM leaves a force of 1.1 eV/Å, net of any in the perfect cell, on an atom, so that state might gain up to some tenths of an eV by relaxing."]}, "run_times": {"this_property": ["Our DFT code, r²SCAN DFPT permittivity and Born charges with their ground state (8 atoms, 128 k-points, further k-points of its own for the field's response): 2.3 min on 16 vCPUs (AMD EPYC).", "Our DFT code, RPA@r²SCAN dielectric matrix at one q-point with its ground state (8 atoms, 4 k-points, 755 empty bands, 150 eV screening cutoff): 24 s on 16 vCPUs (AMD EPYC).", "Our DFT code, DD-RSH-CAM single point (8 atoms, 80 k-points): 91 s on 16 vCPUs (AMD EPYC).", "Our DFT code, DD-RSH-CAM's screened stand-in single point with band energies (8 atoms, 80 k-points, bands at 4 k-points): 1.9 min on 16 vCPUs (Intel Xeon).", "Our DFT code, r²SCAN single point (8 atoms, 60 k-points): 13 s on 4 vCPUs (AMD EPYC).", "Our DFT code, HSE06 single point with band energies (8 atoms, 80 k-points, bands at 4 k-points): 2.7 min on 16 vCPUs (AMD EPYC).", "Our DFT code, r²SCAN single point with band energies (8 atoms, 5×5×5 k-mesh, bands at 4 k-points): 18 s on 4 vCPUs (AMD EPYC).", "Our DFT code, r²SCAN DFPT Γ-point phonons, permittivity and Born charges with their ground state (8 atoms, 128 k-points, further k-points of its own for the field's response): 3.0 min on 16 vCPUs (AMD EPYC).", "pydefect, finite-size charge corrections, 10 runs: 2 to 3 s each on 4 vCPUs (AMD EPYC), summing to 23 s.", "Its runs, timed or not, include those on the perfect crystal, and the semilocal search for the defect's structures."]}}